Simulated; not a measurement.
{"formula": "Y8Te", "space_group": "P-62m", "property": "plasma frequency and Fermi velocity", "method": {"name": "r²SCAN", "program": "The DFT code and BoltzTraP2 26.3.1", "known_error": "In our tests on 28 metals, its plasma frequencies missed the measured ones by 13% in the median and were mostly too high, most of all in the magnets Fe and FeSn, at 1.7 and 2.6 times the measured."}, "notes": ["BoltzTraP2 interpolated the bands from 81 irreducible k-points. The sums over the Fermi surface are at 300 K, without spin–orbit coupling. The plasma frequency is Drude's, unscreened. All electrons are taken to have one mean free path λ, which isn't calculated. Correlations that make electrons heavier are left out.", "These are the figures of the magnetic order that is given, and can change much with that order."], "caution": "The crystal's structure or ground state is in some doubt; see the notes after the results.", "structure": {"cell": {"a": 9.306, "c": 3.854}, "sites": [["Y", "2c", "1/3", "2/3", 0], ["Y", "3f", 0.2682, 0, 0], ["Y", "3g", 0.6104, 0, 0.5], ["Te", "1b", 0, 0, 0.5]], "relaxed_in": "r²SCAN", "starting_structure": "a calculated one from the Open Quantum Materials Database"}, "values": {"plasma_frequency_eV": 2.15, "rms_fermi_velocity_1e5_m_per_s": 2.62, "resistivity_times_mean_free_path_1e-16_ohm_m2": 28.9, "lowest_plasma_frequency_eV": 1.29, "highest_plasma_frequency_eV": 3.25, "resistivity_times_mean_free_path_along_best_axis_1e-16_ohm_m2": 13.0, "resistivity_times_mean_free_path_along_worst_axis_1e-16_ohm_m2": 73.3}, "ground_state": {"method": "r²SCAN", "program": "dft", "energy_above_hull_meV_per_atom": 16, "magnetic_order": "antiferromagnetic"}, "notes_on_the_results": {"notes": ["The plasma frequency is 1.29 eV in the ab plane and 3.25 along c, with a root mean square of 2.15. On their own k-mesh, these sums have 0.83 states per eV and atom at the Fermi level.", "The resistivity times λ is 73.3 × 10⁻¹⁶ Ω m² in the ab plane and 13.0 along c, with a harmonic mean of 28.9.", "The remaining notes are on the crystal's structure and ground state.", "DFT often gives a metal weak moments that the real one lacks, so this one's may not be real."]}, "run_times": {"this_property": ["r²SCAN single point with band energies, 3 runs (9 atoms, 351 k-points, spin-polarised): from 34 s (bands at 35 k-points) to 68 s (bands at 320 k-points) on 16 vCPUs (AMD EPYC), summing to 2.4 min.", "BoltzTraP2, band interpolation and Boltzmann transport, 2 runs (9 atoms, 16 bands): 4 s (35 irreducible k-points) and 5 s (81 irreducible k-points) on 4 vCPUs (AMD EPYC).", "Together these used 39 vCPU-minutes."]}}